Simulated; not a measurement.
{"property": "binding energies and charge levels of a defect pair", "host": "silicon", "formula": "Si", "space_group": "Fd-3m", "defect": "In on a site of Si next to Sb on a site of Si", "symbol": "In_Si–Sb_Si", "method": "The defects' values and the gaps are calculated by DFT, and not measured. The main ones are the hybrid HSE06's, with r²SCAN's beside them where those were obtained. The program is the DFT code, a plane-wave PAW code, at 420 eV, with one mean-value k-point in each supercell. In every functional the cell is held at r²SCAN's lattice, and the host's sites and the distances between them are r²SCAN's. At each charge r²SCAN relaxed many starts in the small cell (sites, bonds made or broken, spins and random moves), and the best of those in the main cell. HSE06 then relaxed the best few at the charges that might be stable, with further starts where a carrier might settle on one atom. In the main cell the lowest states' energies add r²SCAN's change from that k-point to a 2×2×2 mesh. Charged cells have Kumagai and Oba's correction (Phys. Rev. B 89, 195205), by our own code, with the static permittivity. Band edges are the perfect crystal's in the same functional, a hybrid's from a coarse mesh plus r²SCAN's change to a fine one, and they aren't shifted to the measured gap. As a check of the size, r²SCAN's lowest structures were relaxed again in the large cell. There is no spin–orbit coupling, dispersion term or vibrational energy. Each run's spin is collinear and fixed. Open shells with no net spin were tried only on dangling bonds in a covalent crystal, or where some moments had turned over by themselves. Holes on separate anions were mostly tried only with parallel spins, so their net spin is undecided.", "known_error": "Against 60 measured levels of pairs, most of them in Si and none a deep one in an oxide, this method's HSE06 missed by 0.09 eV on average and by at most 0.42, so close levels or spins may be in the wrong order, and 14 of the 60 came out metastable or at or beyond a band's edge. Against 18 measured binding energies HSE06 missed by 0.21 eV on average and by at most 0.74, nearly always binding too strongly. Other functionals' values weren't checked against measurements. Levels in wide-gap oxides and nitrides are probably less sure, since they move with the share of exact exchange. The large cell moved about 95% of r²SCAN's levels and bindings by 0.09 eV or less, though it tends to move a layered host's further. Searching 61 defects again, with three times the random moves, found a lower state in HSE06 for 5 of them, by 0.2 to 0.5 eV, and at 7 of 183 stable charges.", "definitions": "The two parts are nearest neighbours of their kinds of site, and an interstitial lies beside its partner or on an atom beside it. A binding energy is the separate parts' energy less the pair's, so it's positive where they attract. At a fixed charge the parts share it in the cheapest way that their counted states allow, which may leave a hole (h⁺) or an electron (e⁻) to the crystal. At a given Fermi level each has its own stable charge, and electrons come and go at that level. A neutral defect is the lowest of its neutral state and its charged ones with their carriers given to the crystal, at the band's edge or self-trapped. Each charge has the lowest sites, shape and spin that were found for it, so a level may join states on unlike sites. Levels are thermodynamic. Stable charges, structures and unlabelled values are HSE06's. A level at or just beyond an edge is of a localised state, and may lie inside the real gap, above all where HSE06's is too narrow. Another functional's values are for the same charges, from its own valence band, and may lie outside its own gap. They're left out where no such state was obtained in it, or its lowest isn't counted. A state isn't counted if a carrier has over 30% of its weight spread on the far half of the atoms, so shallow, hydrogen-like levels are missing, and such a donor or acceptor shows as charged across the gap. Nor is one in which the host breaks down at an extreme charge, by joining its anions with more holes than the parts bring or by further atoms leaving their sites, though most that have a milder charge's shape do count, as do most pairs with v_O at +2. Such states weren't searched in full. A state's energy is its cell's less the perfect cell's, with its electrons exchanged at the valence band's top and no reservoir for its atoms. Its nearest atoms are in Å from its middle. An atom's moment is the spin in its share of the cell, which can be a neighbour's dangling bond's. A small v is a vacancy.", "notes_with_values_in_HSE06_unless_they_name_another_method": [], "band_gap_eV": {"HSE06": 1.14, "r2SCAN": 0.77}, "binding_energies": {"at_fixed_charge": [{"reaction": "In_Si(-1) + Sb_Si(+1) → In_Si–Sb_Si(0)", "binding_eV": {"HSE06": 0.6, "r2SCAN": 0.59, "r2SCAN_in_the_large_cell": 0.59}}], "by_fermi_level_in_HSE06": [{"fermi_level": "the valence band's top", "reaction": "In_Si(0) + Sb_Si(+1) + e⁻ → In_Si–Sb_Si(0)", "binding_eV": {"HSE06": 0.46}}, {"fermi_level": "mid-gap", "reaction": "In_Si(-1) + Sb_Si(+1) → In_Si–Sb_Si(0)", "binding_eV": {"HSE06": 0.6}}, {"fermi_level": "the conduction band's bottom", "reaction": "In_Si(-1) + Sb_Si(+1) → In_Si–Sb_Si(0)", "binding_eV": {"HSE06": 0.6}}], "between_neutral_defects_in_HSE06": {"binding_eV": {"HSE06": 1.61}, "with_their_carriers_in_the_crystal": ["Sb_Si(+1)"]}, "further_apart_in_r2SCAN": {"charge": 0, "about": "Some pairings beyond nearest neighbours, on the nearest pair's kinds of site, each relaxed once at its spin, with no search. A negative energy means that it's bound more strongly.", "pairings": [{"sites_apart_Å": 3.85, "energy_above_the_nearest_pair_eV": {"r2SCAN": 0.32}}, {"sites_apart_Å": 4.52, "energy_above_the_nearest_pair_eV": {"r2SCAN": 0.31}}, {"sites_apart_Å": 5.45, "energy_above_the_nearest_pair_eV": {"r2SCAN": 0.37}}]}}, "stable_charges_in_HSE06": [0], "charge_transition_levels": [], "parts_alone": {"In_Si": {"stable_charges_in_HSE06": [0, -1], "charge_transition_levels": [{"transition": "(0/-1)", "above_valence_band_eV": {"HSE06": 0.14}, "below_conduction_band_in_HSE06_eV": 1.01}]}, "Sb_Si": {"stable_charges_in_HSE06": [1], "charge_transition_levels": []}}, "states": [{"method": "HSE06, with r²SCAN's change to the finer mesh in its energy", "charge": 0, "stable_for_fermi_levels_eV": [0.0, 1.14], "net_spin_μB": 0, "structure": "One In lies on a 4-fold site of Si, with 3 Si at 2.50 Å and 1 Sb at 2.74 Å. One Sb lies on a 4-fold site of Si, with 3 Si at 2.53 Å and 1 In at 2.74 Å. Those two atoms are 2.74 Å apart.", "energy_eV": {"HSE06": -10816.408}, "of_which_Kumagai_Oba_correction_eV": 0, "nearest_atoms": ["In -0.79 0.79 0.79", "Sb 0.79 -0.79 -0.79", "Si 0.86 2.11 2.11", "Si -2.11 2.11 -0.86", "Si -2.11 -0.87 2.11", "Si 2.22 -2.23 0.72", "Si -0.72 -2.23 -2.22", "Si 2.23 0.72 -2.23"]}], "search": {"charges_tried": [-2, -1, 0, 1, 2], "r2SCAN_relaxations_in_the_small_cell": 192, "r2SCAN_relaxations_in_the_main_cell": 5, "HSE06_relaxations": 1}, "host_crystal": {"lattice": "relaxed in r²SCAN", "primitive_cell_Å": ["0.0000 2.7221 -2.7221", "-2.7221 -2.7221 0.0000", "0.0000 2.7221 2.7221"], "atoms_Å": ["Si -2.0415 0.6805 -2.0416", "Si -0.6805 2.0416 2.0416"], "static_permittivity_in_r2SCAN_xx_yy_zz": [11.7, 11.7, 11.7], "supercells": {"small": {"atoms": 64, "nearest_image_Å": 10.9}, "main": {"atoms": 216, "nearest_image_Å": 16.3, "matrix": [[-3, -6, -3], [-3, 0, 3], [-3, 0, -3]], "k_point": [0.23, -0.23, -0.25]}, "large": {"atoms": 512, "nearest_image_Å": 21.8}}}, "run_times": ["search of many r²SCAN relaxations, four at a time, in the small cell, 9 runs (64 atoms): 256 to 983 s each on 16 vCPUs (AMD EPYC).", "r²SCAN relaxation, in the main cell, 9 runs: 70 to 228 s each on 8 vCPUs (AMD EPYC).", "HSE06 band edges, in the primitive cell (2 atoms): 7 s on 32 vCPUs (AMD EPYC).", "r²SCAN band edges, in the primitive cell, 2 runs (2 atoms): 6 to 14 s each on 32 vCPUs (AMD EPYC).", "HSE06 relaxation, in the main cell, 2 runs: 7 to 8 s each on one H100.", "r²SCAN single point, in the main cell on 2×2×2 k-points, 6 runs: 87 to 132 s each on 16 vCPUs (AMD EPYC).", "r²SCAN single point, in the main cell: 54 s on 8 vCPUs (AMD EPYC).", "r²SCAN relaxation, in the large cell: 113 s on 32 vCPUs (AMD EPYC).", "r²SCAN relaxation, in the large cell: 8 s on one H100."]}